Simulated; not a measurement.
{"formula": "BaLaPt2", "space_group": "R-3m", "property": "optical response and colour of a metal", "method": {"name": "r²SCAN", "program": "dft", "known_error": "In our tests on 21 metals, its reflectance near 633 nm missed the measured one by 4 percentage points in the median, but by 19 to 28 in copper, TiN and AuAl₂, and in an earlier test by 38 in VN."}, "notes": ["The spectrum is that of independent particles, without local fields or spin–orbit coupling. The free electrons' damping isn't calculated, but taken as 0.1 eV. The transitions between bands are smeared by 0.1 eV, and their lifetimes, which would smooth peaks and dips, are left out.", "A reflectance is a flat surface's at normal incidence, and the colour is that of its mirror reflection in daylight. They and ε are means over polarisations. The film is free-standing and has that mean ε, and the sunlight is AM1.5G. The sphere is far smaller than the wavelength, and a value for a range is a mean over photon energy. The dip is the lowest clear local minimum from 390 to 750 nm, and its place is only rough.", "r²SCAN misplaces the f levels of La, so the transitions from or to them are unreliable.", "The lowest plasmon is taken as the first energy at which ε₁ rises through zero with an ε₂ under 2, or under 5 if that zero is sharp. The strongest peak of energy loss can lie far higher."], "structure": {"cell": {"a": 4.343, "c": 21.751}, "sites": [["Ba", "3a", 0, 0, 0], ["La", "3b", 0, 0, 0.5], ["Pt", "6c", 0, 0, 0.2405]], "relaxed_in": "r²SCAN", "starting_structure": "a calculated one from the Alexandria database"}, "values": {"unscreened_plasma_energy_of_free_electrons_eV": 4.26, "least_unscreened_plasma_energy_over_polarisations_eV": 4.18, "polarisation_of_plasmon_and_onset": "none, as they are those of the mean ε", "lowest_plasmon_eV": 1.06, "interband_onset_eV": 0.38, "width_of_clear_window_above_plasmon_eV": 0.0, "reflectance_percent": {"450 nm": 40, "550 nm": 34, "633 nm": 40, "650 nm": 43}, "permittivity_at_633_nm": {"ε1": 3.0, "ε2": 11}, "dip_in_reflectance": {"wavelength_nm": 570, "reflectance_percent": 32}, "interband_ε2": {"0.5 eV": 1.7, "0.75 eV": 2.0, "1 eV": 1.6, "1.25 eV": 2.4, "1.5 eV": 8.4, "2 eV": 10, "3 eV": 14, "5 eV": 4.9}, "colour_CIELAB": {"L*": 66, "a*": 3, "b*": -6, "C*": 7}, "sunlight_absorbed_by_an_opaque_piece_percent": 57, "daylight_through_a_10_nm_film_percent": 41, "width_of_hyperbolic_range_eV": 0.0, "absorption_of_a_small_sphere_in_water_um2_per_um3": {"400 to 700 nm": 13, "700 to 1350 nm": 8.3}, "mean_interband_ε2_from_800_to_2500_nm": 2.9}, "ground_state": {"method": "r²SCAN", "program": "dft", "energy_above_hull_meV_per_atom": 63, "magnetic_order": "none"}, "notes_on_the_results": {"notes": ["The free electrons' plasma energy is 4.26 eV (4.3 across c and 4.2 along c). With the transitions between bands, the lowest plasmon lies at 1.06 eV, where the mean ε₁ rises through zero and ε₂, with the free electrons' part, is 3.1. With such a loss a zero counts only if its width is under a fifth of its energy, and this one's width is 0.15 eV, which depends on the assumed damping. By axis, the lowest plasmons are: 1.06 eV across c and 1.05 eV along c.", "Up to 8 eV, the mean ε₂ of the transitions between bands has local peaks of 18 at 1.7 eV, 14 at 3.0 eV, 16 at 4.0 eV and 4.4 at 7.5 eV. It first reaches 1 at 0.38 eV. It is over 1 at the plasmon, so no clear window, in which it would stay under 1, opens there.", "At 633 nm, depending on the polarisation, it reflects 42% across c and 38% along c, a contrast of 4 points.", "Between 0.5 and 5 eV, a small sphere of it in water absorbs with its most prominent peak at 0.98 eV, where its cross-section for each volume is 30 μm² per μm³ and ε is −3.2 + 3.1i. By 5 eV that cross-section has risen further, to 109. The sphere's plasmon needs ε₁ near −3.5 and a small ε₂.", "From 7.24 eV to 7.49 eV, ε₁ is negative for one polarisation and positive for another, and that is the widest of several such stretches. But to count as hyperbolic it has to be larger in size than ε₂ in both, and no such range is 0.05 eV wide. Within that stretch it comes nearest at 7.40 eV, where ε is 0.50 + 4.1i across c and −1.2 + 4.3i along c."]}, "run_times": {"this_property": ["r²SCAN single point with independent-particle optics (4 atoms, 500 k-points, 89 bands, k·p interpolation between the k-points): 77 s on 4 vCPUs (Intel Xeon)."]}}